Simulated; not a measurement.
{"film": "Rh", "face": "Rh(211)", "precursor": "Rh(acac)(cod)", "co_reactants": ["O2", "H2"], "abbreviations": {"Hacac": "acetylacetone (enol), C5H8O2", "acac": "acetylacetonate, C5H7O2", "cod": "1,5-cyclooctadiene, C8H12"}, "about": "A calculated cycle of thermal atomic layer deposition (ALD), in growth on one face of the film itself, so it says nothing of nucleation on another material. Its values are calculated, and use a measurement only where they say so. The precursor and the process may never have been tried, and volatility wasn't calculated. * marks an adsorbed species, (g) a gas and (s) a solid. Formulas show which atoms are joined, and no multiple bonds.", "caveat": "In rev-vdW-DF2's tests of this slab with Cl, CO and an adatom, a finer k-mesh than the energies' moved an energy of adsorption by up to 0.02 eV (1.3%), a wider cell (where the site was the same) by 0.006 eV (0.4%), and more held layers by 0.03 eV (1.7%), where the percentages are of those energies' mean size. The clean slab has no moment in rev-vdW-DF2, but r²SCAN+rVV10 has a magnetic state that is 2 meV an atom lower, which isn't used.", "series": ["Thermal ALD on Rh(211) with O2 and then H2, in which the metal's precursor changes", "Thermal ALD on Rh(211) from Rh(acac)(cod), in which the co-reactant changes", "Thermal ALD from Rh(acac)(cod) and O2 and then H2, in which the film or its face changes"], "conditions": "Rh(acac)(cod) at 10 Pa for 2 s, then O2 at 100 Pa for 10 s, then H2 at 100 Pa for 10 s, each followed by 5 s in vacuum.", "method": {"slab": "The slab was cut from the crystal at rev-vdW-DF2's lattice (a = 3.811 Å), and is 8.4 Å thick, with its lowest 50% of atoms held. It has (111) terraces three atoms wide, between (100) steps.", "dft": "Plane-wave PAW DFT in our DFT code. Each adsorbed fragment and each step was calculated alone on a slab about 11 to 14 Å wide. Learned potentials proposed poses and paths, and rev-vdW-DF2 gave the structures and the adsorbates' harmonic vibrations. r²SCAN+rVV10, optB88-vdW and RPBE are single points on those. optB88-vdW is close kin to rev-vdW-DF2, so their agreement shows little. RPBE has no dispersion, and can leave a molecule unbound on those structures, which acts as a false barrier to its landing, so its kinetics means little for bulky precursors.", "network": "The steps were listed by rule: the loss of each ligand, the scissions of small fragments, chosen transfers of H and of ligands, and the ways to volatile products. A step outside that list may be faster. A metal complex or silane that any of our cycles doses is taken only in the pose in which it lands, even where a step makes it on the face. Some have a form that is lower by 0.2 to about 2 eV, so such a step can be far too slow. A larger ligand breaks down only by the one or two routes that a rough search with the learned potential PET-MAD found easiest, and takes H in one order. That choice matters: for one Ru precursor, adding other cycles' carbon fragments cut the growth 7 to 600 times, and the precursor's own deposition thousands of times.", "rates": "Harmonic transition-state theory, on the adsorbates' own modes less a saddle's lowest, with those under 50 cm⁻¹ raised to that, and ideal gases with their full entropy. There's no tunnelling, and equivalent paths count once. Diffusion and a molecule's landing in its adsorbed state are assumed to have no barrier. An atom joins or leaves a solid, with no barrier, as a bare adatom. On a flat face a lone one usually lies well above the solid, so the last ligand may leave more easily at a real step or island. A metal atom can also do so with one of the face's O, as at a kink, and in a further run with one halogen. Either can give etching, which may or may not be real. Where DFT's layers of a compound film's own elements, or of Al or Zn, gather into islands, atoms also pass straight between those and the solids, which can speed etching as well as growth, though a step's values are a lone adatom's. Other atoms first have to leave theirs.", "simulation": "Our own mean-field rate equations, with 15 sites a nm² and nothing fitted to measurements, ran from the clean face for up to 100 cycles. Residues can go on building up for thousands, so even a growth that isn't marked as still changing may later fall, or stop. By-products never return, one with a metal, Si or B but no C or H leaves no faster than its vapour pressure in that functional allows (where it isn't also a reactant, and the calculated solids and 100 Pa of O2 can make it up; RPBE's is often many powers of ten above the others', and can give false etching), and the face keeps its structure. In a cycle, residues stay on top and block the face, and a solid that their chemical potentials favour is only noted. The precursor was also run by itself, on the steps that all its cycles on this face share, and once more with its metal's carbides, nitrides, oxides and phosphides free to grow and one atomic layer of the film within reach. Any carbon of its own can also become graphite, with no barrier, in a third such run, and in no other. In those three its own O, and its N except on a nitride, are crowded as its other fragments are. No other solid has a surface of its own, so the model can miss the growth of an oxide that ends a real window. The cycles ended sooner only where they repeated exactly, or were very slow to integrate. Any others are marked as still changing if their deposit varied by over 5% plus 0.005 atoms a nm² in the last 30, unless they swing. A swing's mean can depend on the time steps. Bare foreign adatoms that are under 1e-20 a site name no solid, unless the face also holds islands of them, or bare carbon chains.", "crowding": "A fragment's binding weakens as in DFT's layers of it, or of one with the same two or more atoms other than H, and steeply beyond the densest, which a small cell can make too sharp for a large ligand. Any other, and NH3, is raised by the layer's spreading pressure times its van der Waals footprint, and if it's volatile by at most its binding. Any attraction in DFT's layers is left out, unless single atoms gather into islands. A gas with a calculated vapour pressure counts as volatile above 1e-4 Pa, a sharp switch that can itself start or stop the growth. Only this cycle's own layers lend their curves, so another cycle on this face may crowd the same fragment differently. A molecule that may lie on top of the layer takes almost no room, so one that evaporates slowly can pile up past a layer. A metal complex's saddle is raised as its reactants are, and any other by the mean of its two sides. There are no hydrogen bonds between unlike species, so NH3 and H2O are hindered too much. In 5678 of our rev-vdW-DF2 calculations of a fragment or a saddle in a layer of another, made after this rule was chosen, the mean rise was 0.52 eV, and 0.80 eV by this rule, whose mean error was 0.50 eV (77% of the rises' mean size). 40% of those layers were of O, CO, Cl or F, and 75% on pure metals. A full layer can jam, since a step's products need their whole size in it, which can give a false lack of growth. Growth can be very sensitive to those sizes: making one residue 7% smaller cut one cycle's a hundredfold, and giving fragments that differ only in H their own sizes, in place of one, moved some onsets by over 200 K, in several functionals alike. The model also assumes that H crowds only H, that bare metal atoms crowd only each other, that a co-reactant's own O, N, halogen, Si, B, Al or Zn species crowd only each other (but for O beside a halide or oxide precursor), and that all the rest crowd each other. In DFT's layers those groups do crowd each other. The assumption stands in for a real layer's defects and for reactions on top of it, so the groups' amounts can add up to more than a real face holds. One further run has a single group. Where a layer was calculated in two cells, and its lone fragment binds more strongly in the wider one than in the narrower, that gain is left out, as is any smaller repulsion."}, "checks_against_measurements": ["This model missed our pass mark against published processes (70% of each outcome right, and temperatures within 50 K, better than guessing their median and 75% in order). So did an earlier version, whose cases guided its changes. It ran at its own doses, on flat faces, and is fitted to no case, but wasn't built blind to any. Growth counted, self-limited or not, at any temperature that the paper tried, unless one foreign solid stayed favoured. The figures are rev-vdW-DF2's. Its new cases are too few for a pass. Of 6 processes that grew the metal, it grew it in 3, but all of those are just old cases with one more dose. In 6 that grew an oxide or a nitride, it grew no metal, but nothing else either. For 7 precursors, its temperatures of decomposition were a mean 219 K from the published ones (42% of the absolute temperature; +162 K with its sign), or 120 K (23%; +40 K) if their carbon can become graphite, against 85 K for guessing their median. Many of the published ones are only upper bounds, and one is disputed. On the old cases, which are no test of the changes, it grew the metal in 19 of the 24 that did (RPBE in 4, and rev-vdW-DF2 in 2 if every adsorbate crowds every other), and wrongly in 3 of the 11 that didn't. It was off by 78 K (16%; +58 K) in 18 lowest reported temperatures of growth, against 47 K for guessing, and by 267 K (50%; +255 K) in 8 of decomposition, or 126 K (24%; +37 K) with graphite, against 86 K. Temperatures outside 50 to 650 °C count as those ends, and without graphite 9 of the 15 precursors didn't decompose below 650 °C. Most of the processes that grew the metal burn the ligands of Ru, Rh or Ir, and none confirms the model's growth from a chloride, or of a silicide or an aluminide.", "Against the tabulated enthalpies of 26 whole reactions of 12 precursors (halides, carbonyls and RuO₄), for each molecule of precursor, the mean absolute error was 1.57 eV (47% of the mean size) in rev-vdW-DF2, 1.59 (47%) in r²SCAN+rVV10, 1.94 (57%) in optB88-vdW and 1.76 (52%) in RPBE. Every one was too far uphill in every method, so the methods' spread doesn't show this error. VASP repeated three of them in all but RPBE, and was a further 0.05 to 0.36 eV uphill (2% to 13% of the error). In rev-vdW-DF2, 93 differences between them of over 0.3 eV (5.1 on average) were 15% off, and 95% had the right sign. So rev-vdW-DF2 missed our pass mark (0.5 eV and 15%). For 3 that burn two precursors' ligands, the mean absolute error was 5.53 eV (8.9% of the mean size) in rev-vdW-DF2, 4.46 (7.1%) in r²SCAN+rVV10, 5.67 (9.1%) in optB88-vdW and 4.88 (7.8%) in RPBE. So rev-vdW-DF2 missed our pass mark (the same).", "Against 15 barriers of small molecules on Ru, Rh, Ir and NiAl, derived from measurements (three are those of functionals that match molecular beams, one of them RPBE), the mean absolute error was 0.41 eV (46% of the mean size) in rev-vdW-DF2, 0.50 (55%) in r²SCAN+rVV10, 0.35 (39%) in optB88-vdW and 0.16 (18%) in RPBE. On average rev-vdW-DF2 put the 7 from the gas 0.56 eV (77%) too low, the 5 splittings on the surface 0.29 eV (31%) too low and the 3 recombinations 0.28 eV (22%) too high. In rev-vdW-DF2, 29 differences between them of over 0.2 eV (0.87 on average) were 58% off, and 86% had the right sign. So rev-vdW-DF2 missed our pass mark (0.2 eV and 25%, with differences under 50% off and 85% right in sign). RPBE met it. Trends between faces are barely tested. No measured case had a halogen, a precursor or a large ligand, or was on Mo or a silicide.", "Against 9 binding energies of H, O and small molecules on Ru, Rh and Ir, derived from measurements, the mean absolute error was 0.33 eV (29% of the mean size) in rev-vdW-DF2, 0.49 (43%) in r²SCAN+rVV10, 0.33 (29%) in optB88-vdW and 0.29 (25%) in RPBE. In rev-vdW-DF2, all of them were too strong. RPBE's error is mostly that of NH₃ and two alkanes, which it binds too weakly or not at all. In rev-vdW-DF2, 7 differences between them of over 0.2 eV (0.61 on average) were 25% off, and 100% had the right sign. So rev-vdW-DF2 missed our pass mark (0.2 eV and 25%, with differences under 50% off and 85% right in sign). Trends between faces are barely tested. No measured case had a halogen, a precursor or a large ligand, or was on Mo or a compound."], "this_network": {"fragments": 151, "steps": {"with a saddle": 262, "with no saddle on their lowest proposed path": 1, "with an estimated top": 3}, "layers": 12}, "how_steps_are_given": "Each functional's list is the reaction energy and the barrier (electronic, in eV), and log10 of the rate constant per second at 200, 300 and 400 °C. All are for the bare face, and count from reactants that lie apart, so crowding changes them. A rate is the constant times each reactant's coverage, and a landing's is for one site at its dose's pressure. The bonds and the prefactor are rev-vdW-DF2's, and the prefactor goes with the electronic barrier at 300 °C. The lists of fastest steps rank only scissions, chosen transfers and desorption, and not additions or most other reverse steps, which may be faster.", "cycle": {"simulation": "rev-vdW-DF2's at 275 °C", "outcome": "self-limited growth", "its last cycle's balance for each Rh atom, to two figures, without traces but with side reactions, which an endless supply of gas can make huge": "Rh(acac)(cod)(g) + 7.2 H2(g) + 19 O2(g) → Rh(s) + 11 CO2(g) + 2 CO(g) + 17 H2O(g)", "route": "One closed route along that cycle's net flows, for one unit of Rh. Others run beside it, so its net reaction needn't be the balance. On balance this route takes up no H2.", "net": {"reaction": "Rh(acac)(cod)(g) + 63/4 O2(g) → Rh(s) + 11 CO2(g) + 2 CO(g) + 19/2 H2O(g)", "electronic energy, and free energy at 200, 300 and 400 °C with each gas at 1 bar, in eV": {"rev-vdW-DF2": [-62.62, -66.48, -67.31, -68.15], "r²SCAN+rVV10": [-61.69, -65.55, -66.38, -67.22], "optB88-vdW": [-62.61, -66.46, -67.29, -68.13], "RPBE": [-62.39, -66.24, -67.07, -67.91]}, "agreement": "The functionals agree on the sign at 300 °C, where they differ by up to 0.93 eV, or 1% of its mean size.", "by_other_methods": {"about": "Enthalpy at 298 K, partly from measurement. The gases and the solid's free atoms are in each method, in Gaussians, with rev-vdW-DF2's vibrations. The atoms condense by their elements' measured enthalpies of sublimation (CRC Handbook, 2000), and a compound forms from its elements in rev-vdW-DF2. It has no spin–orbit coupling, whose lowering of a heavy atom would put deposition further downhill. No rate or simulation uses it. Against the tabulated enthalpies of 12 reductions of gaseous halides and oxides by H₂, the mean absolute error was 0.46 eV (20% of the mean size) in ωB97M-V, 0.55 (23%) in ωB97M(2) and 0.35 (15%) in CCSD(T). So ωB97M-V missed our pass mark (0.5 eV and 15%). On the 26 reactions by which the slabs' methods were checked, the mean absolute error was 0.72 eV (21% of the mean size) in ωB97M-V, 0.85 (25%) in ωB97M(2) and 0.32 (9.4%) in CCSD(T). On the 3 that burn ligands, the mean absolute error was 1.68 eV (2.7% of the mean size) in ωB97M-V, 1.68 (2.7%) in ωB97M(2) and 0.32 (2.1%) in CCSD(T) (on the 1 that gave a value). No scored case had Rh or Ir.", "enthalpy_at_25_°C_eV": {"CCSD(T)": -67.88, "ωB97M-V": -66.78, "ωB97M(2)": -66.61}}}, "doses": [{"dose": "Rh(acac)(cod)", "sum": "Rh(acac)(cod)(g) → Rh(s) + 2 CCHCHC* + 2 CO(g) + 15/2 H2(g) + 3 C*", "steps": [{"step": "Rh(acac)(cod)(g) → Rh(acac)(cod)*", "rev-vdW-DF2": [-3.51, 0.0, 3.7, 3.6, 3.6], "r²SCAN+rVV10": [-4.26, 0.0, 3.7, 3.6, 3.6], "optB88-vdW": [-3.45, 0.0, 3.7, 3.6, 3.6], "RPBE": [-0.16, 0.0, -0.2, -0.6, -0.8]}, {"step": "Rh(acac)(cod)* → Rh(cyclo[CCH2CH2CHCHCH2CH2CH])(acac)* + H*", "rev-vdW-DF2": [-0.44, 0.27, 11.4, 11.8, 12.0], "r²SCAN+rVV10": [-0.45, 0.3, 11.1, 11.5, 11.8], "optB88-vdW": [-0.32, 0.26, 11.4, 11.8, 12.1], "RPBE": [-0.3, 0.28, 11.3, 11.7, 12.0], "bonds_at_the_saddle": "C–H 1.59 Å", "log10_prefactor": 14.1}, {"step": "Rh(cyclo[CCH2CH2CHCHCH2CH2CH])(acac)* → Rh(acac)* + cyclo[CCH2CH2CHCHCH2CH2CH]*", "rev-vdW-DF2": [-0.37, 0.07, 11.8, 11.9, 12.0], "r²SCAN+rVV10": [-0.42, 0.08, 11.7, 11.9, 12.0], "optB88-vdW": [-0.36, 0.06, 11.9, 12.1, 12.1], "RPBE": [-0.62, 0.04, 12.2, 12.3, 12.3], "bonds_at_the_saddle": "Rh–C 2.47 Å", "log10_prefactor": 12.6}, {"step": "cyclo[CCH2CH2CHCHCH2CH2CH]* → cyclo[CCH2CH2CHCHCHCH2CH]* + H*", "rev-vdW-DF2": [-0.31, 0.43, 9.3, 10.0, 10.4], "r²SCAN+rVV10": [-0.32, 0.47, 9.0, 9.7, 10.2], "optB88-vdW": [-0.29, 0.49, 8.8, 9.5, 10.0], "RPBE": [-0.15, 0.58, 7.8, 8.7, 9.3], "bonds_at_the_saddle": "C–H 1.46 Å", "log10_prefactor": 13.8}, {"step": "cyclo[CCH2CH2CHCHCHCH2CH]* → cyclo[CCCH2CH2CHCHCHCH2]* + H*", "rev-vdW-DF2": [-0.58, 0.37, 10.1, 10.6, 11.0], "r²SCAN+rVV10": [-0.76, 0.28, 11.1, 11.4, 11.7], "optB88-vdW": [-0.51, 0.46, 9.1, 9.8, 10.3], "RPBE": [-0.33, 0.65, 7.1, 8.2, 8.9], "bonds_at_the_saddle": "C–H 1.50 Å", "log10_prefactor": 13.9}, {"step": "cyclo[CCCH2CH2CHCHCHCH2]* → cyclo[CCCH2CH2CCHCHCH2]* + H*", "rev-vdW-DF2": [0.28, 0.83, 6.3, 7.5, 8.3], "r²SCAN+rVV10": [0.26, 0.84, 6.2, 7.5, 8.3], "optB88-vdW": [0.42, 0.99, 4.6, 6.1, 7.2], "RPBE": [0.66, 1.23, 2.1, 4.0, 5.4], "bonds_at_the_saddle": "C–H 1.62 Å", "log10_prefactor": 14.8}, {"step": "cyclo[CCCH2CH2CCHCHCH2]* → cyclo[CCCH2CHCCHCHCH2]* + H*", "rev-vdW-DF2": [-0.13, 0.61, 7.7, 8.7, 9.3], "r²SCAN+rVV10": [-0.19, 0.63, 7.5, 8.5, 9.2], "optB88-vdW": [-0.06, 0.69, 6.9, 8.0, 8.8], "RPBE": [-0.01, 0.71, 6.7, 7.8, 8.6], "bonds_at_the_saddle": "C–H 1.59 Å", "log10_prefactor": 14.1}, {"step": "Rh(acac)* → Rh* + acac*", "rev-vdW-DF2": [0.02, 0.54, 7.6, 8.5, 9.2], "r²SCAN+rVV10": [0.03, 0.55, 7.5, 8.5, 9.1], "optB88-vdW": [0.01, 0.52, 7.8, 8.8, 9.4], "RPBE": [-0.06, 0.63, 6.6, 7.7, 8.5], "bonds_at_the_saddle": "Rh–O 2.38 Å", "log10_prefactor": 13.3}, {"step": "cyclo[CCCH2CHCCHCHCH2]* → cyclo[CCCH2CHCCCHCH2]* + H*", "rev-vdW-DF2": [-0.33, 0.27, 10.9, 11.3, 11.6], "r²SCAN+rVV10": [-0.38, 0.26, 11.0, 11.4, 11.6], "optB88-vdW": [-0.3, 0.31, 10.5, 11.0, 11.3], "RPBE": [-0.32, 0.29, 10.7, 11.1, 11.4], "bonds_at_the_saddle": "C–H 1.58 Å", "log10_prefactor": 13.7}, {"step": "cyclo[CCCH2CHCCCHCH2]* → CCHCH2CCCH2CHC*", "rev-vdW-DF2": [-0.37, 0.92, 4.0, 5.6, 6.8], "r²SCAN+rVV10": [-0.47, 0.91, 4.1, 5.7, 6.9], "optB88-vdW": [-0.29, 0.95, 3.6, 5.4, 6.6], "RPBE": [-0.28, 0.92, 3.9, 5.6, 6.8], "bonds_at_the_saddle": "C–C 1.94 Å", "log10_prefactor": 13.7}, {"step": "acac* → CH3C(O)CHC(CH2)O* + H*", "rev-vdW-DF2": [-0.22, 0.56, 7.7, 8.5, 9.0], "r²SCAN+rVV10": [-0.31, 0.52, 8.1, 8.8, 9.3], "optB88-vdW": [-0.15, 0.68, 6.4, 7.4, 8.2], "RPBE": [0.04, 0.82, 4.9, 6.2, 7.1], "bonds_at_the_saddle": "C–H 1.45 Å", "log10_prefactor": 13.4}, {"step": "CH3C(O)CHC(CH2)O* → CH2C(O)CHC(CH2)O* + H*", "rev-vdW-DF2": [-0.23, 0.53, 8.3, 9.0, 9.6], "r²SCAN+rVV10": [-0.37, 0.48, 8.8, 9.4, 9.9], "optB88-vdW": [-0.19, 0.59, 7.7, 8.5, 9.2], "RPBE": [0.18, 0.84, 5.0, 6.4, 7.3], "bonds_at_the_saddle": "C–H 1.42 Å", "log10_prefactor": 13.7}, {"step": "CH2C(O)CHC(CH2)O* → CH2C(O)CHC(CH)O* + H*", "rev-vdW-DF2": [-0.08, 0.58, 8.1, 9.0, 9.6], "r²SCAN+rVV10": [-0.18, 0.55, 8.4, 9.3, 9.8], "optB88-vdW": [0.03, 0.69, 6.9, 8.0, 8.8], "RPBE": [0.11, 0.78, 6.0, 7.3, 8.1], "bonds_at_the_saddle": "C–H 1.61 Å", "log10_prefactor": 14.1}, {"step": "CCHCH2CCCH2CHC* → CCHCH2CCCHCHC* + H*", "rev-vdW-DF2": [-0.51, 0.56, 8.4, 9.3, 9.9], "r²SCAN+rVV10": [-0.62, 0.53, 8.8, 9.6, 10.1], "optB88-vdW": [-0.47, 0.63, 7.6, 8.6, 9.3], "RPBE": [-0.52, 0.56, 8.4, 9.3, 9.9], "bonds_at_the_saddle": "C–H 1.52 Å", "log10_prefactor": 14.2}, {"step": "CH2C(O)CHC(CH)O* → CH2C(O)CHC(C)O* + H*", "rev-vdW-DF2": [-0.25, 0.59, 8.3, 9.2, 9.8], "r²SCAN+rVV10": [-0.29, 0.62, 8.0, 9.0, 9.6], "optB88-vdW": [-0.18, 0.69, 7.2, 8.3, 9.1], "RPBE": [-0.32, 0.57, 8.6, 9.4, 10.0], "bonds_at_the_saddle": "C–H 1.46 Å", "log10_prefactor": 14.4}, {"step": "CCHCH2CCCHCHC* → CCH2CHC* + CCHCHC*", "rev-vdW-DF2": [-0.07, 1.6, -3.7, -0.7, 1.4], "r²SCAN+rVV10": [-0.24, 1.55, -3.2, -0.3, 1.7], "optB88-vdW": [0.0, 1.69, -4.6, -1.5, 0.7], "RPBE": [-0.09, 1.65, -4.2, -1.1, 1.0], "bonds_at_the_saddle": "C–C 1.97 Å", "log10_prefactor": 13.4}, {"step": "CH2C(O)CHC(C)O* → CHC(O)CHC(C)O* + H*", "rev-vdW-DF2": [0.17, 0.86, 5.3, 6.6, 7.6], "r²SCAN+rVV10": [0.09, 0.85, 5.4, 6.7, 7.7], "optB88-vdW": [0.29, 0.99, 4.0, 5.6, 6.7], "RPBE": [0.39, 1.09, 2.9, 4.7, 6.0], "bonds_at_the_saddle": "C–H 1.61 Å", "log10_prefactor": 14.2}, {"step": "CHC(O)CHC(C)O* → CC(O)CHC(C)O* + H*", "rev-vdW-DF2": [-0.59, 0.54, 9.0, 9.8, 10.4], "r²SCAN+rVV10": [-0.66, 0.52, 9.1, 9.9, 10.4], "optB88-vdW": [-0.49, 0.62, 8.1, 9.0, 9.7], "RPBE": [-0.63, 0.51, 9.3, 10.0, 10.6], "bonds_at_the_saddle": "C–H 1.53 Å", "log10_prefactor": 14.5}, {"step": "CC(O)CHC(C)O* → CHC(C)O* + CCO*", "rev-vdW-DF2": [0.15, 1.38, 0.2, 2.7, 4.5], "r²SCAN+rVV10": [0.2, 1.6, -2.2, 0.8, 2.8], "optB88-vdW": [0.11, 1.29, 1.1, 3.5, 5.1], "RPBE": [-0.28, 1.0, 4.3, 6.1, 7.3], "bonds_at_the_saddle": "C–C 1.95 Å", "log10_prefactor": 14.8}, {"step": "CCH2CHC* → CCHCHC* + H*", "rev-vdW-DF2": [-0.33, 0.63, 8.0, 8.9, 9.6], "r²SCAN+rVV10": [-0.41, 0.62, 8.1, 9.0, 9.6], "optB88-vdW": [-0.25, 0.74, 6.9, 8.0, 8.7], "RPBE": [-0.19, 0.75, 6.7, 7.8, 8.6], "bonds_at_the_saddle": "C–H 1.41 Å", "log10_prefactor": 14.4}, {"step": "CHC(C)O* → CCO* + CH*", "rev-vdW-DF2": [-0.44, 0.91, 4.3, 5.9, 7.1], "r²SCAN+rVV10": [-0.55, 0.96, 3.8, 5.5, 6.7], "optB88-vdW": [-0.31, 1.03, 3.0, 4.9, 6.2], "RPBE": [-0.28, 1.11, 2.2, 4.2, 5.6], "bonds_at_the_saddle": "C–C 1.88 Å", "log10_prefactor": 13.9}, {"step": "CCO* → CO* + C*", "times": "2", "rev-vdW-DF2": [-0.96, 0.45, 8.7, 9.5, 10.1], "r²SCAN+rVV10": [-1.08, 0.47, 8.5, 9.4, 10.0], "optB88-vdW": [-0.93, 0.45, 8.7, 9.5, 10.1], "RPBE": [-1.0, 0.44, 8.8, 9.6, 10.2], "bonds_at_the_saddle": "C–C 1.90 Å", "log10_prefactor": 13.5}, {"step": "CO* → CO(g)", "times": "2", "rev-vdW-DF2": [2.17, 2.17, -6.7, -2.8, -0.1], "r²SCAN+rVV10": [2.37, 2.37, -8.8, -4.5, -1.6], "optB88-vdW": [2.11, 2.11, -6.1, -2.3, 0.3], "RPBE": [1.76, 1.76, -2.3, 0.9, 3.0], "log10_prefactor": 16.3}, {"step": "CH* → C* + H*", "rev-vdW-DF2": [-0.16, 0.72, 6.8, 7.9, 8.7], "r²SCAN+rVV10": [-0.24, 0.72, 6.8, 7.9, 8.7], "optB88-vdW": [-0.09, 0.81, 5.8, 7.1, 8.0], "RPBE": [-0.11, 0.77, 6.2, 7.5, 8.3], "bonds_at_the_saddle": "C–H 1.37 Å", "log10_prefactor": 14.2}, {"step": "2 H* → H2*, with no saddle by assumption", "times": "15/2", "note": "Many starts of H2* fell apart as they relaxed on the learned potential PET-MAD, so the simulation lets it split and rejoin with no saddle, beside any path that has one. DFT didn't test that.", "reaction_energy_eV": {"rev-vdW-DF2": 0.54, "r²SCAN+rVV10": 0.6, "optB88-vdW": 0.52, "RPBE": 0.48}}, {"step": "H2* → H2(g)", "times": "15/2", "rev-vdW-DF2": [0.59, 0.59, 8.3, 9.3, 10.0], "r²SCAN+rVV10": [0.75, 0.75, 6.5, 7.8, 8.7], "optB88-vdW": [0.52, 0.52, 9.0, 9.8, 10.4], "RPBE": [0.38, 0.38, 10.5, 11.1, 11.5], "log10_prefactor": 14.4}, {"step": "Rh* → Rh(s)", "reaction_energy_eV": {"rev-vdW-DF2": -0.4, "r²SCAN+rVV10": -0.39, "optB88-vdW": -0.38, "RPBE": -0.34}}]}, {"dose": "O2", "sum": "2 CCHCHC* + 63/4 O2(g) + 3 C* → 11 CO2(g) + 2 H2O(g) + 15/2 O*", "steps": [{"step": "O2(g) → O2*", "times": "63/4", "rev-vdW-DF2": [-2.22, 0.0, 5.2, 5.1, 5.1], "r²SCAN+rVV10": [-2.15, 0.0, 5.2, 5.1, 5.1], "optB88-vdW": [-2.24, 0.0, 5.2, 5.1, 5.1], "RPBE": [-1.64, 0.0, 5.2, 5.1, 5.1]}, {"step": "O2* → 2 O*", "times": "63/4", "rev-vdW-DF2": [-2.45, 0.23, 10.8, 11.2, 11.5], "r²SCAN+rVV10": [-2.6, 0.33, 9.7, 10.3, 10.7], "optB88-vdW": [-2.46, 0.2, 11.1, 11.4, 11.7], "RPBE": [-2.34, 0.22, 10.9, 11.3, 11.6], "bonds_at_the_saddle": "O–O 1.72 Å", "log10_prefactor": 13.2}, {"step": "CCHCHC* + O* → CCHCHCO*", "times": "2", "rev-vdW-DF2": [0.19, 1.17, 0.2, 2.3, 3.9], "r²SCAN+rVV10": [0.28, 1.21, -0.2, 2.1, 3.6], "optB88-vdW": [0.14, 1.19, 0.0, 2.2, 3.8], "RPBE": [0.21, 1.35, -1.7, 0.8, 2.6], "bonds_at_the_saddle": "C–O 1.86 Å", "log10_prefactor": 12.7}, {"step": "CCHCHCO* → CHCHC* + CO*", "times": "2", "rev-vdW-DF2": [-1.01, 0.23, 11.3, 11.8, 12.1], "r²SCAN+rVV10": [-1.1, 0.21, 11.5, 11.9, 12.2], "optB88-vdW": [-1.05, 0.22, 11.4, 11.8, 12.2], "RPBE": [-1.38, 0.0, 13.0, 13.1, 13.1], "bonds_at_the_saddle": "C–C 1.77 Å", "log10_prefactor": 13.8}, {"step": "CHCHC* + O* → CHCHCO*", "times": "2", "rev-vdW-DF2": [0.47, 1.35, -1.5, 0.9, 2.7], "r²SCAN+rVV10": [0.49, 1.38, -1.9, 0.7, 2.5], "optB88-vdW": [0.41, 1.37, -1.8, 0.7, 2.5], "RPBE": [0.44, 1.55, -3.6, -0.8, 1.2], "bonds_at_the_saddle": "C–O 1.95 Å", "log10_prefactor": 12.8}, {"step": "CHCHCO* → C2H2* + CO*", "times": "2", "rev-vdW-DF2": [-1.02, 0.44, 9.1, 9.8, 10.4], "r²SCAN+rVV10": [-1.07, 0.43, 9.2, 9.9, 10.5], "optB88-vdW": [-0.97, 0.51, 8.3, 9.2, 9.9], "RPBE": [-1.09, 0.49, 8.6, 9.4, 10.0], "bonds_at_the_saddle": "C–C 1.77 Å", "log10_prefactor": 13.7}, {"step": "C2H2* → CHC* + H*", "times": "2", "rev-vdW-DF2": [-0.43, 0.21, 12.4, 12.6, 12.7], "r²SCAN+rVV10": [-0.5, 0.18, 12.7, 12.8, 12.9], "optB88-vdW": [-0.37, 0.28, 11.5, 11.9, 12.1], "RPBE": [-0.44, 0.2, 12.4, 12.6, 12.7], "bonds_at_the_saddle": "C–H 1.55 Å", "log10_prefactor": 14.4}, {"step": "CHC* → C2* + H*", "times": "2", "rev-vdW-DF2": [0.39, 1.05, 3.4, 5.1, 6.4], "r²SCAN+rVV10": [0.32, 1.05, 3.4, 5.2, 6.4], "optB88-vdW": [0.44, 1.11, 2.7, 4.6, 5.9], "RPBE": [0.48, 1.13, 2.5, 4.5, 5.8], "bonds_at_the_saddle": "C–H 1.56 Å", "log10_prefactor": 14.4}, {"step": "C2* + O* → CCO*", "times": "2", "rev-vdW-DF2": [-0.06, 1.77, -6.2, -2.9, -0.6], "r²SCAN+rVV10": [0.02, 1.87, -7.2, -3.8, -1.3], "optB88-vdW": [-0.08, 1.73, -5.8, -2.6, -0.3], "RPBE": [-0.25, 1.9, -7.6, -4.1, -1.6], "bonds_at_the_saddle": "C–O 2.06 Å", "log10_prefactor": 12.7}, {"step": "CCO* → CO* + C*", "times": "2", "values": "as above"}, {"step": "C* + O* → CO*", "times": "5", "rev-vdW-DF2": [-0.45, 1.25, -0.7, 1.6, 3.3], "r²SCAN+rVV10": [-0.34, 1.33, -1.5, 1.0, 2.7], "optB88-vdW": [-0.59, 1.19, 0.0, 2.2, 3.7], "RPBE": [-0.75, 1.32, -1.4, 1.0, 2.8], "bonds_at_the_saddle": "C–O 2.04 Å", "log10_prefactor": 12.7}, {"step": "CO* + O* → CO2*", "times": "11", "rev-vdW-DF2": [0.62, 1.23, -1.0, 1.3, 2.9], "r²SCAN+rVV10": [0.47, 1.14, -0.1, 2.0, 3.5], "optB88-vdW": [0.7, 1.29, -1.7, 0.7, 2.4], "RPBE": [1.05, 1.63, -5.2, -2.2, -0.1], "bonds_at_the_saddle": "C–O 1.89 Å", "log10_prefactor": 12.1}, {"step": "CO2* → CO2(g)", "times": "11", "rev-vdW-DF2": [0.69, 0.69, 9.2, 10.5, 11.4], "r²SCAN+rVV10": [1.05, 1.05, 5.5, 7.4, 8.7], "optB88-vdW": [0.61, 0.61, 10.0, 11.2, 11.9], "RPBE": [-0.37, 0.0, 13.0, 13.1, 13.1], "log10_prefactor": 16.6}, {"step": "H* + O* → OH*", "times": "4", "rev-vdW-DF2": [-0.11, 0.82, 5.0, 6.4, 7.4], "r²SCAN+rVV10": [-0.13, 0.86, 4.5, 6.1, 7.1], "optB88-vdW": [-0.13, 0.88, 4.3, 5.9, 7.0], "RPBE": [-0.14, 0.95, 3.6, 5.3, 6.5], "bonds_at_the_saddle": "O–H 1.46 Å", "log10_prefactor": 13.6}, {"step": "2 OH* → H2O* + O*", "times": "2", "rev-vdW-DF2": [0.6, 0.68, 6.3, 7.4, 8.1], "r²SCAN+rVV10": [0.72, 0.75, 5.6, 6.7, 7.6], "optB88-vdW": [0.62, 0.68, 6.3, 7.3, 8.1], "RPBE": [0.54, 0.8, 5.0, 6.3, 7.2], "bonds_at_the_saddle": "O–H 1.30 Å, H–O 1.16 Å", "log10_prefactor": 13.3}, {"step": "H2O* → H2O(g)", "times": "2", "rev-vdW-DF2": [0.65, 0.65, 8.3, 9.4, 10.0], "r²SCAN+rVV10": [0.8, 0.8, 6.8, 8.1, 8.9], "optB88-vdW": [0.65, 0.65, 8.3, 9.3, 10.0], "RPBE": [0.23, 0.23, 12.8, 13.0, 13.1], "log10_prefactor": 15.1}]}, {"dose": "H2", "sum": "15/2 H2(g) + 15/2 O* → 15/2 H2O(g)", "steps": [{"step": "H2(g) → H2*", "times": "15/2", "rev-vdW-DF2": [-0.59, 0.0, 5.8, 5.7, 5.7], "r²SCAN+rVV10": [-0.75, 0.0, 5.8, 5.7, 5.7], "optB88-vdW": [-0.52, 0.0, 5.8, 5.7, 5.7], "RPBE": [-0.38, 0.0, 5.8, 5.7, 5.7]}, {"step": "H2* → 2 H*, with no saddle by assumption", "times": "15/2", "note": "Many starts of H2* fell apart as they relaxed on the learned potential PET-MAD, so the simulation lets it split and rejoin with no saddle, beside any path that has one. DFT didn't test that.", "reaction_energy_eV": {"rev-vdW-DF2": -0.54, "r²SCAN+rVV10": -0.6, "optB88-vdW": -0.52, "RPBE": -0.48}}, {"step": "H* + O* → OH*", "times": "15", "values": "as above"}, {"step": "2 OH* → H2O* + O*", "times": "15/2", "values": "as above"}, {"step": "H2O* → H2O(g)", "times": "15/2", "values": "as above"}]}]}, "competing_reactions": {"fastest_steps_of_each_reactant_and_ligand": {"Rh(acac)(cod)*": [{"step": "Rh(acac)(cod)* → Rh(cyclo[CCH2CH2CHCHCH2CH2CH])(acac)* + H*", "values": "as above"}, {"step": "Rh(acac)(cod)* → Rh(cyclo[CH2CH2CHCHCH2CHCHCH])(acac)* + H*", "rev-vdW-DF2": [-0.77, 0.4, 10.0, 10.5, 10.9], "r²SCAN+rVV10": [-0.81, 0.38, 10.2, 10.7, 11.1], "optB88-vdW": [-0.8, 0.51, 8.9, 9.6, 10.2], "RPBE": [-0.84, 0.5, 8.9, 9.7, 10.2], "bonds_at_the_saddle": "C–H 1.46 Å", "log10_prefactor": 14.1}, {"step": "Rh(acac)(cod)* → Rh(cod)* + acac*", "rev-vdW-DF2": [-0.76, 0.23, 9.9, 10.3, 10.6], "r²SCAN+rVV10": [-0.7, 0.29, 9.2, 9.7, 10.1], "optB88-vdW": [-0.8, 0.22, 10.0, 10.4, 10.7], "RPBE": [-1.26, 0.25, 9.7, 10.1, 10.5], "bonds_at_the_saddle": "Rh–O 3.16 Å", "log10_prefactor": 12.3}, {"step": "Rh(acac)(cod)* → Rh(acac)(cod)(g)", "rev-vdW-DF2": [3.51, 3.51, -18.9, -12.2, -7.6], "r²SCAN+rVV10": [4.26, 4.26, -26.8, -18.8, -13.2], "optB88-vdW": [3.45, 3.45, -18.3, -11.7, -7.2], "RPBE": [0.16, 0.16, 13.0, 13.1, 13.1], "log10_prefactor": 18.6}], "O2*": [{"step": "O2* → 2 O*", "values": "as above"}, {"step": "O2* → O2(g)", "rev-vdW-DF2": [2.22, 2.22, -6.6, -2.6, 0.2], "r²SCAN+rVV10": [2.15, 2.15, -5.9, -2.0, 0.7], "optB88-vdW": [2.24, 2.24, -6.9, -2.8, 0.0], "RPBE": [1.64, 1.64, -0.4, 2.5, 4.5], "log10_prefactor": 16.9}], "H2*": [{"step": "H2* → 2 H*", "rev-vdW-DF2": [-0.54, 0.01, 13.0, 13.1, 13.1], "r²SCAN+rVV10": [-0.6, 0.0, 13.0, 13.1, 13.1], "optB88-vdW": [-0.52, 0.03, 13.0, 13.1, 13.1], "RPBE": [-0.48, 0.02, 13.0, 13.1, 13.1], "bonds_at_the_saddle": "H–H 1.06 Å", "log10_prefactor": 13.2}, {"step": "H2* → H2(g)", "values": "as above"}], "acac*": [{"step": "acac* → CH3C(O)CHC(CH2)O* + H*", "values": "as above"}, {"step": "acac* + O* → CH3C(O)CHC(CH2)O* + OH*", "rev-vdW-DF2": [-0.33, 0.9, 3.1, 4.5, 5.5], "r²SCAN+rVV10": [-0.44, 0.91, 3.0, 4.4, 5.5], "optB88-vdW": [-0.28, 0.94, 2.7, 4.2, 5.2], "RPBE": [-0.1, 1.2, -0.2, 1.8, 3.3], "bonds_at_the_saddle": "C–H 1.47 Å, H–O 1.16 Å", "log10_prefactor": 12.4}], "cod*": [{"step": "cod* → cyclo[CH2CH2CHCHCH2CHCHCH]* + H*", "rev-vdW-DF2": [-0.4, 0.34, 10.2, 10.6, 10.9], "r²SCAN+rVV10": [-0.5, 0.29, 10.7, 11.0, 11.2], "optB88-vdW": [-0.35, 0.43, 9.2, 9.8, 10.2], "RPBE": [-0.14, 0.59, 7.5, 8.4, 9.0], "bonds_at_the_saddle": "C–H 1.37 Å", "log10_prefactor": 13.6}, {"step": "cod* → cyclo[CCH2CH2CHCHCH2CH2CH]* + H*", "rev-vdW-DF2": [-0.22, 0.4, 9.7, 10.2, 10.6], "r²SCAN+rVV10": [-0.31, 0.39, 9.8, 10.3, 10.6], "optB88-vdW": [-0.05, 0.56, 8.0, 8.8, 9.4], "RPBE": [0.02, 0.67, 6.9, 7.8, 8.5], "bonds_at_the_saddle": "C–H 1.57 Å", "log10_prefactor": 13.8}, {"step": "cod* + O* → cyclo[CCH2CH2CHCHCH2CH2CH]* + OH*", "rev-vdW-DF2": [-0.33, 1.13, 2.6, 4.4, 5.7], "r²SCAN+rVV10": [-0.44, 1.17, 2.2, 4.1, 5.4], "optB88-vdW": [-0.19, 1.2, 1.9, 3.8, 5.2], "RPBE": [-0.12, 1.48, -1.0, 1.4, 3.1], "bonds_at_the_saddle": "C–H 1.44 Å, H–O 1.25 Å", "log10_prefactor": 14.4}, {"step": "cod* → cod(g)", "rev-vdW-DF2": [2.73, 2.73, -10.5, -5.5, -2.0], "r²SCAN+rVV10": [3.17, 3.17, -15.2, -9.4, -5.3], "optB88-vdW": [2.69, 2.69, -10.1, -5.2, -1.7], "RPBE": [0.95, 0.95, 8.3, 10.1, 11.2], "log10_prefactor": 18.5}]}, "the_precursor_alone": {"about": "One dose and purge of the precursor on the clean face at 400 °C, in rev-vdW-DF2's simulation.", "gases_given_off_less_taken_up_per_nm2": {"H2(g)": 12, "CO(g)": 2.9, "Rh(acac)(cod)(g)": -1.4}, "left_on_each_nm2": {"CCHCC*": 2.7, "CCHC*": 1.1, "C*": 0.86, "C2*": 0.26, "CCHCHC*": 0.12}, "one_of_its_routes": "Rh(acac)(cod)(g) → Rh(s) + 2 CCHCC* + 2 CO(g) + 17/2 H2(g) + 3 C*", "steps": [{"step": "Rh(acac)(cod)(g) → Rh(acac)(cod)*", "values": "as above"}, {"step": "Rh(acac)(cod)* → Rh(cyclo[CCH2CH2CHCHCH2CH2CH])(acac)* + H*", "values": "as above"}, {"step": "Rh(cyclo[CCH2CH2CHCHCH2CH2CH])(acac)* → Rh(acac)* + cyclo[CCH2CH2CHCHCH2CH2CH]*", "values": "as above"}, {"step": "cyclo[CCH2CH2CHCHCH2CH2CH]* → cyclo[CCH2CH2CHCHCHCH2CH]* + H*", "values": "as above"}, {"step": "cyclo[CCH2CH2CHCHCHCH2CH]* → cyclo[CCCH2CH2CHCHCHCH2]* + H*", "values": "as above"}, {"step": "cyclo[CCCH2CH2CHCHCHCH2]* → cyclo[CCCH2CH2CCHCHCH2]* + H*", "values": "as above"}, {"step": "cyclo[CCCH2CH2CCHCHCH2]* → cyclo[CCCH2CHCCHCHCH2]* + H*", "values": "as above"}, {"step": "Rh(acac)* → Rh(CH3C(O)CHC(CH2)O)* + H*", "rev-vdW-DF2": [-0.56, 0.42, 9.5, 10.0, 10.4], "r²SCAN+rVV10": [-0.66, 0.42, 9.6, 10.1, 10.5], "optB88-vdW": [-0.5, 0.51, 8.6, 9.3, 9.8], "RPBE": [-0.29, 0.55, 8.2, 9.0, 9.5], "bonds_at_the_saddle": "C–H 1.44 Å", "log10_prefactor": 13.8}, {"step": "Rh(CH3C(O)CHC(CH2)O)* → Rh* + CH3C(O)CHC(CH2)O*", "rev-vdW-DF2": [0.36, 1.07, 2.0, 4.0, 5.3], "r²SCAN+rVV10": [0.38, 1.02, 2.5, 4.3, 5.7], "optB88-vdW": [0.37, 1.06, 2.1, 4.0, 5.4], "RPBE": [0.27, 1.01, 2.6, 4.5, 5.8], "bonds_at_the_saddle": "Rh–O 3.00 Å", "log10_prefactor": 13.3}, {"step": "cyclo[CCCH2CHCCHCHCH2]* → cyclo[CCCH2CHCCCHCH2]* + H*", "values": "as above"}, {"step": "cyclo[CCCH2CHCCCHCH2]* → CCHCH2CCCH2CHC*", "values": "as above"}, {"step": "CH3C(O)CHC(CH2)O* → CH2C(O)CHC(CH2)O* + H*", "values": "as above"}, {"step": "CH2C(O)CHC(CH2)O* → CH2C(O)CHC(CH)O* + H*", "values": "as above"}, {"step": "CCHCH2CCCH2CHC* → CCHCH2CCCHCHC* + H*", "values": "as above"}, {"step": "CH2C(O)CHC(CH)O* → CH2C(O)CHC(C)O* + H*", "values": "as above"}, {"step": "CCHCH2CCCHCHC* → CCH2CHC* + CCHCHC*", "values": "as above"}, {"step": "CH2C(O)CHC(C)O* → CHC(O)CHC(C)O* + H*", "values": "as above"}, {"step": "CHC(O)CHC(C)O* → CC(O)CHC(C)O* + H*", "values": "as above"}, {"step": "CC(O)CHC(C)O* → CHC(C)O* + CCO*", "values": "as above"}, {"step": "CCH2CHC* → CCHCHC* + H*", "values": "as above"}, {"step": "CHC(C)O* → CCO* + CH*", "values": "as above"}, {"step": "CCHCHC* → CCHCC* + H*", "times": "2", "rev-vdW-DF2": [0.57, 1.16, 3.1, 5.0, 6.3], "r²SCAN+rVV10": [0.58, 1.22, 2.5, 4.5, 5.9], "optB88-vdW": [0.7, 1.3, 1.6, 3.7, 5.2], "RPBE": [0.71, 1.31, 1.5, 3.6, 5.2], "bonds_at_the_saddle": "C–H 1.64 Å", "log10_prefactor": 15.2}, {"step": "CCO* → CO* + C*", "times": "2", "values": "as above"}, {"step": "CO* → CO(g)", "times": "2", "values": "as above"}, {"step": "CH* → C* + H*", "values": "as above"}, {"step": "2 H* → H2*, with no saddle by assumption", "times": "17/2", "values": "as above"}, {"step": "H2* → H2(g)", "times": "17/2", "values": "as above"}, {"step": "Rh* → Rh(s)", "values": "as above"}]}, "by_thermodynamics": {"about": "Each reactant's most favourable overall reaction by itself or with the film, whatever its rate, among the calculated solids and this network's gases, by rev-vdW-DF2's free energy at 300 °C.", "Rh(acac)(cod)": {"reaction": "Rh(acac)(cod)(g) → Rh(s) + 29/4 C(s) + CO2(g) + 19/4 CH4(g)", "electronic energy, and free energy at 200, 300 and 400 °C with each gas at 1 bar, in eV": {"rev-vdW-DF2": [-4.42, -7.87, -8.51, -9.13], "r²SCAN+rVV10": [-4.42, -7.87, -8.51, -9.14], "optB88-vdW": [-4.48, -7.93, -8.57, -9.19], "RPBE": [-4.36, -7.81, -8.45, -9.07]}, "agreement": "The functionals agree on the sign at 300 °C, where they differ by up to 0.12 eV, or 1% of its mean size."}, "O2": {"reaction": "Rh(s) + O2(g) → RhO2(s)", "electronic energy, and free energy at 200, 300 and 400 °C with each gas at 1 bar, in eV": {"rev-vdW-DF2": [-2.83, -1.84, -1.65, -1.45], "r²SCAN+rVV10": [-3.03, -2.04, -1.85, -1.66], "optB88-vdW": [-3.05, -2.07, -1.87, -1.68], "RPBE": [-1.83, -0.85, -0.65, -0.46]}, "agreement": "The functionals agree on the sign at 300 °C, where they differ by up to 1.22 eV, or 81% of its mean size."}, "H2": "none"}, "decomposition_in_the_gas": {"method": "Single points in Gaussian bases in our DFT code, on PBE0-D3(BJ) structures, for the single steps that a search with the learned potential OrbMol-v2 found likeliest. Saddles have transition-state theory's rates, and bonds that break without one a ceiling, from rejoining at every collision. The rates are for 10 Pa of the vapour in 100 Pa of N2, and are forward ones alone, so less is lost where the products rejoin. Surfaces, chains and routes of several steps aren't counted, and can be far faster. Against 5 measured rates of silanes' and aluminium alkyls' eliminations at high pressure, the rates were off by a mean factor of 18.1 in ωB97M-V, 19.8 in PBE0-D3(BJ) and 86.0 in r²SCAN-D4. As free-energy barriers, in ωB97M-V, 8 differences between them of over 0.2 eV (0.68 on average) were 29% off, and 100% had the right sign. So ωB97M-V missed our pass mark (tenfold, with differences under 50% off and 85% right in sign). No transition metal's rate was checked, nor the slowing at low pressure. These rates aren't in the simulation.", "Rh(acac)(cod)": {"fastest_at_400_°C": "Rh(acac)(cod) → Rh(CH3)(cod) + CH3C(O)CHCO", "doubts": ["A cyclic diene can pass its hydrogens to the metal and on to another ligand, or lose them as H2, in several steps, which the total lacks."], "log10 of a ceiling on the calculated channels' forward rate per second at 200, 300 and 400 °C": {"ωB97M-V": [-12.1, -6.2, -2.0], "PBE0-D3(BJ)": [-12.2, -6.2, -2.1], "r²SCAN-D4": [-12.0, -6.1, -1.9], "ωB97M(2)": [-13.1, -7.0, -2.7], "CCSD(T)": [-12.6, -6.6, -2.4]}}, "O2": {"fastest_at_400_°C": "O2 → 2 O", "log10 of a ceiling on the calculated channels' forward rate per second at 200, 300 and 400 °C": {"ωB97M-V": [-48.3, -38.7, -32.0], "PBE0-D3(BJ)": [-49.1, -39.4, -32.5], "r²SCAN-D4": [-51.4, -41.2, -34.1], "ωB97M(2)": [-47.9, -38.4, -31.7], "CCSD(T)": [-45.8, -36.6, -30.2]}}, "H2": {"fastest_at_400_°C": "H2 → 2 H", "log10 of a ceiling on the calculated channels' forward rate per second at 200, 300 and 400 °C": {"ωB97M-V": [-39.8, -31.6, -25.8], "PBE0-D3(BJ)": [-38.0, -30.1, -24.5], "r²SCAN-D4": [-39.4, -31.3, -25.6], "ωB97M(2)": [-39.8, -31.6, -25.8], "CCSD(T)": [-40.2, -31.9, -26.1]}}}}, "simulated_growth": {"about": "Simulated every 25 °C. Growth is the metal's atoms a nm² in the last cycle, and counts from 0.15. It's unlimited, as in chemical vapour deposition, if it's over 30 or if a dose of the precursor by itself still deposits over a quarter as much after 200 to 1,900 s of it, on the shared steps, which lack any traps or routes that this cycle's add. That deposit may then still be changing, by tenfold or more. What one reactant deposits otherwise is named at about that share, and etching is a net loss of the metal. Such rates assume an endless supply of gas. Self-limited growth needn't be saturated, since the cycle may clear the residues that stop a reactant by itself. A window is where growth is self-limited, the metal's share of the deposit is within 9 at.% of the film's, the precursor doesn't go on depositing with its residues, and no foreign solid is named. One is named only if it's favoured at the end of every dose (in unlimited growth, of the precursor's), among the elements and the incomplete set of compounds, nearly all binary, that were calculated. The face also has to hold over one atom a nm² of each of its foreign elements, even if only in whole ligands, so a solid may be favoured within a window too. Of several, the one that gains most for each of its atoms is named, though another may be more stable. Where the cycles swing, and no solid passes that test in all of them, one that passes it in over half of them is named. All four functionals put every checked deposition from a halide, a carbonyl or RuO4 too far uphill, by about half of its enthalpy's mean size, so a lack of growth, or etching, may be false even where they agree.", "doubt": "In the model all sites are alike, and each fragment and top has the best place that was found, so on this face every site can act as the step's edge, and the terraces have no paths of their own. As the precursor lands, a ligand already lets go of much of its hold on the metal, so its binding includes that, and its first barriers aren't those of the whole molecule. Whether a search finds such a form is partly chance, and can make similar precursors' binding differ by over 2 eV. The precursor's carbon has no sink in the model's main runs, so any that stays shuts the face, and limits the growth by assumption. A lack of deposition by the precursor alone, or a window's upper end, is therefore no sign that it's stable. In the other limit, if its carbon can also become graphite with no barrier, which may be too easy, the precursor alone first goes on depositing at 275 °C in rev-vdW-DF2. Only bare C atoms and chains become graphite, so any other fragments can jam the face, and delay that by over 100 K. RhO2 leaves as fast as its vapour pressure in the model allows at 350 to 425 °C in RPBE. That rate is an upper bound, and the pressure can be several powers of ten off, so any etching, onset or end of growth there is unsure. At 50 °C in RPBE the cycles don't settle, but swing, and their mean is given. Such swings need the model's uniform layer, and may not be real. Up to 400 °C the film is etched as RhO2 in only some functionals (375 to 400 °C in RPBE), so that may be their error. At 375 °C that gas's vapour pressure is about 1e-17 Pa in rev-vdW-DF2, 1e-23 Pa in r²SCAN+rVV10, 1e-18 Pa in optB88-vdW and 1e-5 Pa in RPBE. Near or below the simulated amounts of O*, DFT's layers rebuild the face or react, so their saturation is unsure, and a real face may go on reacting.", "rev-vdW-DF2": {"outcomes": {"50 to 75 °C": "no growth of Rh, with solid C favoured", "100 to 125 °C": "no growth of Rh", "150 to 650 °C": "self-limited growth"}, "°C": [100, 150, 200, 250, 300, 350, 400], "Rh in a cycle": [0, 0.89, 1.5, 1.5, 1.5, 1.5, 1.5], "Rh from the precursor alone, with no sink for its carbon": [0, 0, 0, 0, 0, 0, 0], "Rh from the precursor alone, if its residues can form solids, and its carbon graphite, with no barrier": [0, 0, 0, 0, 3.1, 3.8, 12], "C left in broken ligands by its first dose": [18, 17, 17, 17, 16, 16, 16], "at_125_°C_where_the_cycles_give_no_growth": {"left_on_each_nm2": {"CCHCH2CCCHCHC*": 2.7, "H*": 0.32, "CHCCCHCHC*": 0.094}, "most_limiting_step": "CCHCH2CCCHCHC* → CCH2CHC* + CCHCHC*, in the dose and purge of H2. Its barrier on the bare face is 1.60 eV. Made ten times faster both ways, it raises the growth a few cycles later from 0.00025 to 0.0013, the most of 46 tried that pile up no residue. Over the last 20 of 200 more cycles the mean growth is 0.0021 with that haste, and 0.00024 without."}}, "r²SCAN+rVV10": {"outcomes": {"50 to 75 °C": "no growth of Rh, with solid C favoured", "100 to 150 °C": "no growth of Rh", "175 to 650 °C": "self-limited growth"}, "°C": [100, 150, 200, 250, 300, 350, 400], "Rh in a cycle": [0, 0.013, 1.4, 1.5, 1.5, 1.4, 1.4], "Rh from the precursor alone, with no sink for its carbon": [0, 0, 0, 0, 0, 0, 0], "Rh from the precursor alone, if its residues can form solids, and its carbon graphite, with no barrier": [0, 0.012, 0, 0, 0, 2.5, 5.1], "still_changing_in_the_last_cycle": "75 °C", "C left in broken ligands by its first dose": [18, 18, 16, 16, 16, 16, 16], "at_150_°C_where_the_cycles_give_no_growth": {"left_on_each_nm2": {"H*": 4.4, "CCHCH2CCCHCHC*": 2.6, "CHC(C)O*": 0.071, "CH2CCCH*": 0.052}, "most_limiting_step": "CCHCH2CCCHCHC* → CCH2CHC* + CCHCHC*, in the dose and purge of H2. Its barrier on the bare face is 1.55 eV. Made ten times faster both ways, it raises the growth a few cycles later from 0.013 to 0.23, the most of 43 tried that pile up no residue. Over the last 20 of 200 more cycles the mean growth is 0.24 with that haste, and 0.013 without."}}, "optB88-vdW": {"outcomes": {"50 to 75 °C": "no growth of Rh, with solid C favoured", "100 to 125 °C": "no growth of Rh", "150 to 650 °C": "self-limited growth"}, "°C": [100, 150, 200, 250, 300, 350, 400], "Rh in a cycle": [0, 0.85, 1.6, 1.6, 1.5, 1.6, 1.5], "Rh from the precursor alone, with no sink for its carbon": [0, 0, 0, 0, 0, 0, 0], "Rh from the precursor alone, if its residues can form solids, and its carbon graphite, with no barrier": [0, 0, 0, 0.66, 2.9, 4.4, 6.0], "C left in broken ligands by its first dose": [18, 18, 18, 17, 17, 17, 16], "at_125_°C_where_the_cycles_give_no_growth": {"left_on_each_nm2": {"CCHCH2CCCHCHC*": 2.6, "CHCCCHCHC*": 0.17, "CH2CCCH*": 0.13, "CHC(C)O*": 0.053}}}, "RPBE": {"outcomes": {"50 to 350 °C": "no growth of Rh", "375 to 650 °C": "etching"}, "°C": [100, 150, 200, 250, 300, 350, 400], "Rh in a cycle": [0, 0.01, 0.088, 0.1, 0.099, 0.034, -1.8], "Rh from the precursor alone, with no sink for its carbon": [0, 0, 0, 0, 0, 0, 0], "Rh from the precursor alone, if its residues can form solids, and its carbon graphite, with no barrier": [0, 0.0066, 0.0087, 0.011, 0.015, 0.019, 0.024], "where_the_layer_swings_from_cycle_to_cycle_so_that_the_last_ones'_mean_is_given": "50 °C", "C left in broken ligands by its first dose": [3.1, 1.9, 1.6, 1.1, 1.1, 1.1, 1.1], "at_350_°C_where_the_cycles_give_no_growth": {"left_on_each_nm2": {}, "most_limiting_step": "Rh(acac)(cod)* → Rh(cyclo[CCH2CH2CHCHCH2CH2CH])(acac)* + H*, in the dose and purge of Rh(acac)(cod). Its barrier on the bare face is 0.28 eV. Made ten times faster both ways, it raises the growth a few cycles later from 0.034 to 0.13, the most of 54 tried that pile up no residue. Over the last 20 of 200 more cycles the mean growth is 0.13 with that haste, and 0.034 without."}}, "rev-vdW-DF2, if every adsorbate crowds every other": {"50 to 150 °C": "no growth of Rh, with solid C favoured", "175 to 650 °C": "self-limited growth"}}, "one_simulated_cycle": {"about": "Cycle 3 of rev-vdW-DF2's simulation at 275 °C, on each nm². Only the largest amounts are given.", "doses": [{"dose": "Rh(acac)(cod)", "gases_given_off_less_taken_up": {"H2(g)": 11, "CO(g)": 3.0, "Rh(acac)(cod)(g)": -1.5}, "left_after_its_purge": {"C*": 3.5, "CCHCHC*": 1.9, "CCHCH2CCCHCHC*": 0.48, "CCHCC*": 0.22, "CHCCCHCHC*": 0.1}}, {"dose": "O2", "gases_given_off_less_taken_up": {"O2(g)": -29, "CO2(g)": 16, "H2O(g)": 3.3, "H2(g)": 0.043, "CO(g)": 0.0061}, "left_after_its_purge": {"O*": 21, "RhO2*": 0.22}}, {"dose": "H2", "gases_given_off_less_taken_up": {"H2(g)": -22, "H2O(g)": 22}, "left_after_its_purge": {}}]}, "simulated_window_up_to_400_°C": {"rev-vdW-DF2": "150 to 400 °C", "r²SCAN+rVV10": "175 to 400 °C", "optB88-vdW": "150 to 400 °C", "RPBE": "none", "agreement": "The functionals disagree on whether there is one.", "rev-vdW-DF2, if every adsorbate crowds every other": "175 to 400 °C", "what the precursor's own deposition leaves of each window if its carbon can also become graphite with no barrier": {"rev-vdW-DF2": "150 to 250 °C", "r²SCAN+rVV10": "175 to 325 °C", "optB88-vdW": "150 to 225 °C"}, "caveat": "Within rev-vdW-DF2's window, a long dose of the precursor by itself favours solid C. It might go on decomposing on that solid, which the model can't show, so a real window may end far lower.", "solids_within_a_cycle": "At 275 °C rev-vdW-DF2 favours solid C after Rh(acac)(cod), by 0.93 eV an atom; and RhO2 after O2, by 0.46 eV an atom. The model keeps such atoms on top, for another dose to remove, so a real film may be less pure, or that solid."}}